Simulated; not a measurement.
{"formula": "MgPt7Bi2P2", "space_group": "I4/mmm", "property": "Bader charges", "method": {"name": "r²SCAN, with Bader's analysis of the density", "program": "our DFT code", "known_error": "In our tests on over 100 crystals, our DFT code's and VASP's mean charges of an element differed by 0.01 e in the median, and by about 0.3 e at most, in perchlorates, where our DFT code's match a calculation with all the electrons."}, "notes": ["Sites are numbered by element in the order of the structure's list, and are given only where an element's atoms differ by 0.05 e or more.", "A Bader charge is not an oxidation state: in a salt it's usually smaller, and in an alloy it also counts how the atoms share the space.", "Our own script averages the atoms' charges, and gives any maximum of the density on a bond between two like atoms of a non-metal or metalloid to those atoms.", "Electrons between the atoms, as in an electride, count as an atom's unless the density has a maximum there.", "The values leave out spin–orbit coupling."], "values": {"mean_charges_e": {"Mg": 1.67, "Pt": -0.52, "Bi": 0.68, "P": 0.31}, "charges_of_unlike_sites_e": {"Pt1": -0.7, "Pt2": -0.7, "Pt3": -0.39}, "mean_basin_volumes_Å3": {"Mg": 5.1, "Pt": 20.6, "Bi": 23.7, "P": 14.8}}, "structure": {"cell": {"a": 3.941, "c": 29.093}, "sites": [["Mg", "2a", 0, 0, 0], ["Pt", "2b", 0, 0, 0.5], ["Pt", "4e", 0, 0, 0.3074], ["Pt", "8g", 0, 0.5, 0.0703], ["Bi", "4e", 0, 0, 0.2094], ["P", "4e", 0, 0, 0.3862]], "relaxed_in": "r²SCAN", "starting_structure": "a calculated one from the Alexandria database"}, "ground_state": {"method": "r²SCAN", "program": "our DFT code", "energy_above_hull_meV_per_atom": 0, "magnetic_order": "none"}, "run_times": {"this_property": ["Our DFT code, r²SCAN single point with Bader charges (12 atoms, 400 k-points): 38 s on 4 vCPUs (AMD EPYC)."]}}